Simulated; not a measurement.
{"material": "K4P3", "space_group": "Cmcm (63)", "method": "Plane-wave PAW DFT in our DFT code, on a perfect, fully ordered crystal, which may really be disordered, or stable only at another pressure or temperature. The main method, r²SCAN, relaxed it at 0 K within its space group, and searched its primitive cell for a lower electronic or magnetic state. Its Fermi surface is in r²SCAN, PBEsol, LAK (the meta-GGA of Lebeda, Aschebrock and Kümmel) and HSE06, all from that structure and any moments, with no further search. Spin–orbit coupling is left out unless it's named. The interpolated bands were cut into sheets at a row of energies, for a thermal mean at 295 K, and Chambers's formula was summed over the electrons' semiclassical orbits on them, without magnetic breakdown. Except in any section on phonons, the scattering isn't calculated. Every state is assumed to have either the same mean free path λ or the same relaxation time, whose size then cancels from the weak-field Hall coefficient. The Hall tensors for assumed scattering in r²SCAN, PBEsol, LAK and HSE06, at 295 and 0 K, and any bands' parts of them, come instead from further runs, in which our own code summed the weak-field limit of Chambers's formula over the sheets' triangles, with no orbits. Those sheets were cut at the usual accuracy.", "definitions": "The Hall tensor R is that of E = (R B) × J, and is negative for electrons. Its mean is a third of its trace. The Hall density is 1/|eR|, from that mean, and counts the carriers only for a single round pocket. ρλ is the resistivity times an equal path, and its mean is that of the mean conductivity. The Hall mobility is the size of the mean R over the mean resistivity, so in an anisotropic metal it mixes directions. It's left out where the anisotropy is extreme, or puts it above the mobility for every choice of axes. The ballistic conductance is per area of the named plane. x lies along a, y in the plane of a and b, and z at right angles to both.", "tests": "Our tests, as shares of a Hall tensor's largest component (or of 0.5e-10 m³/C, if that is more), for assumed scattering: in the main method, finer meshes and sheets moved about 4,000 metals' tensors at 0 K by a median 0.3%, about one in 100 by over 10%, and the worst by 56%. Our own sum over the triangles stands in for the orbits where the usual sheets failed, where ρλ differs over tenfold between directions, or where the tensors at 0 and 295 K lie very far apart. In PBEsol, VASP with BoltzTraP2 repeated 131 cells of up to 8 atoms within a median 2.5% for equal paths and 5% for equal times, though a tenth were over about 20% off, and the worst 73%. The finer settings moved the mean transverse magnetoresistance at 100 T nm by a median 0.3% of itself and up to 20%, where it's over 0.001%. HSE06's k-mesh is twice as coarse as the others', and neither it nor the phonons' meshes were tested.", "lab_check": "Our Hall coefficients missed their lab check, which was fixed beforehand for equal paths. In 15 nonmagnetic compounds at room temperature, two of them silicides and none an aluminide, the main method's differed from the measured ones by a median 59%, with one sign wrong, and 5 of 14 elements' signs were wrong too. For equal times the compounds' differed by 57%, with no sign wrong. With the phonons' own scattering they differed by 39%, with no sign wrong, in the 14 that gave a value. Most of the measurements are of films or were read off figures, and three doubtful ones were left out. Other studies of three of our worst misses, which we looked for only afterwards, differ from those used by up to tenfold and lie nearer to ours, so these figures may overstate our errors up to twofold.", "doubts": ["Dispersion may matter to its structure, and was left out, so any weakly bound layers or chains may lie too far apart.", "Some of these results are doubtful; see the notes after them."], "with_the_phonons'_scattering": "Its phonons weren't calculated, so its stability is unchecked too.", "Hall_coefficient_at_295_K_for_assumed_scattering_1e-10_m3_C": {"r²SCAN": {"equal_mean_free_paths": {"field along a": 122.0, "field along b": -1.49, "field along c": -4.54, "mean": 38.6}, "equal_relaxation_times": {"field along a": 107.0, "field along b": -23.8, "field along c": 5.29, "mean": 29.6}}, "PBEsol": {"equal_mean_free_paths": {"field along a": 116.0, "field along b": -1.46, "field along c": -5.16, "mean": 36.3}, "equal_relaxation_times": {"field along a": 102.0, "field along b": -22.9, "field along c": 4.8, "mean": 27.9}}, "LAK": {"equal_mean_free_paths": {"field along a": 120.0, "field along b": -1.58, "field along c": -4.59, "mean": 38.0}, "equal_relaxation_times": {"field along a": 106.0, "field along b": -23.8, "field along c": 5.0, "mean": 29.2}}, "HSE06": {"equal_mean_free_paths": {"field along a": 133.0, "field along b": -0.829, "field along c": -4.14, "mean": 42.8}, "equal_relaxation_times": {"field along a": 122.0, "field along b": -23.1, "field along c": 5.38, "mean": 34.9}}}, "its_mean_for_equal_paths": {"sign": "All 4 methods with a value have it positive, though they share that assumption.", "range_across_methods_1e-10_m3_C": 6.5, "as_percent_of_their_mean_size": 17.0}, "from_that_mean": {"r²SCAN": {"sign": "as of holes", "Hall_density_1e22_per_cm3": 0.162, "Hall_density_per_atom": 0.0485}, "PBEsol": {"sign": "as of holes", "Hall_density_1e22_per_cm3": 0.172, "Hall_density_per_atom": 0.0515}, "LAK": {"sign": "as of holes", "Hall_density_1e22_per_cm3": 0.164, "Hall_density_per_atom": 0.0493}, "HSE06": {"sign": "as of holes", "Hall_density_1e22_per_cm3": 0.146, "Hall_density_per_atom": 0.0437}}, "by_band_in_r²SCAN_for_equal_paths": {"about": "The bands near the Fermi level, upwards in energy, but for those with next to no part. Two that a screw axis sticks together on a face of the zone count as one.", "bands": [{"percent_of_the_conductivity": 100.0, "part_of_the_mean_Hall_coefficient_1e-10_m3_C": 38.6}]}, "magnetoresistance": {"about": "The rise of the resistivity in a field, in % and to no finer than 0.001, for equal paths. It depends only on the field times the path. A mean is over fields and currents along x, y and z. These values have no lab check.", "transverse_mean": {"r²SCAN": {"100 T nm": 0.4, "1000 T nm": 32.0}, "PBEsol": {"100 T nm": 0.4, "1000 T nm": 31.0}, "LAK": {"100 T nm": 0.4, "1000 T nm": 31.0}, "HSE06": {"100 T nm": 0.37, "1000 T nm": 32.0}}, "longitudinal_mean": {"r²SCAN": {"100 T nm": 0.15, "1000 T nm": 7.6}, "PBEsol": {"100 T nm": 0.16, "1000 T nm": 7.7}, "LAK": {"100 T nm": 0.15, "1000 T nm": 7.6}, "HSE06": {"100 T nm": 0.14, "1000 T nm": 7.2}}, "in_r²SCAN_at_100_T_nm": {"field along x": {"current along x": 0.001, "current along y": 0.058, "current along z": 0.052}, "field along y": {"current along x": 0.015, "current along y": 0.39, "current along z": 1.5}, "field along z": {"current along x": 0.001, "current along y": 0.76, "current along z": 0.064}}}, "Fermi_surface": {"r²SCAN": {"rho_lambda_1e-16_ohm_m2": {"along a": 29.2, "along b": 1080.0, "along c": 227.0, "mean": 75.7}, "mean_speed_1e5_m_s": 2.92, "ballistic_conductance_1e15_S_m2": {"(001)": 0.0549, "(100)": 0.184, "(010)": 0.0232, "(110)": 0.168, "(101)": 0.174, "(011)": 0.0369, "(111)": 0.161}}, "PBEsol": {"rho_lambda_1e-16_ohm_m2": {"along a": 29.5, "along b": 1130.0, "along c": 186.0, "mean": 74.7}, "mean_speed_1e5_m_s": 3.0, "ballistic_conductance_1e15_S_m2": {"(001)": 0.0618, "(100)": 0.184, "(010)": 0.0225, "(110)": 0.168, "(101)": 0.174, "(011)": 0.0403, "(111)": 0.161}}, "LAK": {"rho_lambda_1e-16_ohm_m2": {"along a": 29.2, "along b": 1040.0, "along c": 222.0, "mean": 75.6}, "mean_speed_1e5_m_s": 2.83, "ballistic_conductance_1e15_S_m2": {"(001)": 0.0553, "(100)": 0.184, "(010)": 0.0236, "(110)": 0.168, "(101)": 0.174, "(011)": 0.0373, "(111)": 0.161}}, "HSE06": {"rho_lambda_1e-16_ohm_m2": {"along a": 28.8, "along b": 1660.0, "along c": 272.0, "mean": 76.9}, "mean_speed_1e5_m_s": 3.72, "ballistic_conductance_1e15_S_m2": {"(001)": 0.0512, "(100)": 0.184, "(010)": 0.0186, "(110)": 0.168, "(101)": 0.174, "(011)": 0.0333, "(111)": 0.161}}}, "at_0_K": {"Hall_coefficient_1e-10_m3_C": {"r²SCAN": {"equal_mean_free_paths": {"field along a": 133.0, "field along b": -1.2, "field along c": -4.56, "mean": 42.3}, "equal_relaxation_times": {"field along a": 118.0, "field along b": -24.4, "field along c": 5.26, "mean": 32.9}}, "PBEsol": {"equal_mean_free_paths": {"field along a": 124.0, "field along b": -1.08, "field along c": -5.09, "mean": 39.3}, "equal_relaxation_times": {"field along a": 111.0, "field along b": -23.3, "field along c": 4.67, "mean": 30.6}}, "LAK": {"equal_mean_free_paths": {"field along a": 132.0, "field along b": -1.23, "field along c": -4.61, "mean": 42.1}, "equal_relaxation_times": {"field along a": 118.0, "field along b": -24.5, "field along c": 5.51, "mean": 32.9}}, "HSE06": {"equal_mean_free_paths": {"field along a": 139.0, "field along b": -0.817, "field along c": -4.17, "mean": 44.7}, "equal_relaxation_times": {"field along a": 128.0, "field along b": -23.3, "field along c": 5.19, "mean": 36.5}}}, "largest_change_of_a_component_with_finer_meshes_and_sheets_in_r²SCAN": {"equal_mean_free_paths": {"1e-10_m3_C": 0.17, "percent_of_the_largest_component": 0.1}, "equal_relaxation_times": {"1e-10_m3_C": 0.044, "percent_of_the_largest_component": 0.0}}}, "copper_calculated_likewise": {"Hall_coefficient_at_295_K_1e-10_m3_C": {"with_the_phonons'_scattering": {"r²SCAN": -0.399, "PBEsol": -0.389, "RPBE": -0.477}, "equal_mean_free_paths": {"r²SCAN": -0.357, "PBEsol": -0.358, "LAK": -0.35, "HSE06": -0.375}, "equal_relaxation_times": {"r²SCAN": -0.452, "PBEsol": -0.453, "LAK": -0.444, "HSE06": -0.472}}, "transverse_magnetoresistance_at_100_T_nm_percent": {"r²SCAN": 0.027, "PBEsol": 0.027, "LAK": 0.027, "HSE06": 0.028}}, "structure_in_r²SCAN": {"conventional_cell": {"lengths_A": [4.9819, 11.327, 14.8831], "angles_deg": [90.0, 90.0, 90.0]}, "primitive_vectors_A": [[2.491, -5.6635, 0.0], [2.491, 5.6635, 0.0], [0.0, 0.0, 14.8831]], "fractional_sites": [["K", 0.0, 0.0, 0.0], ["K", 0.0, 0.0, 0.5], ["K", 0.9826, 0.0174, 0.25], ["K", 0.0174, 0.9826, 0.75], ["K", 0.6947, 0.3053, 0.1111], ["K", 0.3053, 0.6947, 0.6111], ["K", 0.6947, 0.3053, 0.3889], ["K", 0.3053, 0.6947, 0.8889], ["P", 0.2878, 0.7122, 0.25], ["P", 0.7122, 0.2878, 0.75], ["P", 0.6131, 0.3869, 0.6243], ["P", 0.3869, 0.6131, 0.1243], ["P", 0.6131, 0.3869, 0.8757], ["P", 0.3869, 0.6131, 0.3757]]}, "notes_on_the_results": {"doubts": ["In HSE06 the program warned of a possible lower state, with a gap or unpaired spins, though true metals can get that warning too. None was searched for.", "For a field along at least one axis, the Hall coefficient's sign depends on the scattering.", "In r²SCAN its ρλ differs 37-fold between directions, so a polycrystal's Hall coefficient can lie far from this mean.", "In r²SCAN, PBEsol, LAK and HSE06 it conducts so poorly in some direction that the Hall components with the current or the Hall voltage along it, and so their mean, may be numerically unsure."]}, "run_times": ["r²SCAN relaxation of the crystal, with a search for lower electronic states, in our DFT code (14 atoms): 160 s on 32 vCPUs (AMD EPYC).", "r²SCAN Fermi sheets at 295 K, with their orbits in a magnetic field, in our DFT code (14 atoms): 26 s on 16 vCPUs (AMD EPYC).", "r²SCAN Fermi sheets at 0 K, with their orbits in a magnetic field, in our DFT code, 2 runs (14 atoms): 33 to 53 s each on 16 vCPUs (AMD EPYC).", "PBEsol Fermi sheets at 295 K, with their orbits in a magnetic field, in our DFT code (14 atoms): 25 s on 16 vCPUs (AMD EPYC).", "PBEsol Fermi sheets at 0 K, with their orbits in a magnetic field, in our DFT code (14 atoms): 29 s on 16 vCPUs (AMD EPYC).", "LAK Fermi sheets at 295 K, with their orbits in a magnetic field, in our DFT code (14 atoms): 79 s on 16 vCPUs (Intel Xeon).", "LAK Fermi sheets at 0 K, with their orbits in a magnetic field, in our DFT code (14 atoms): 30 s on 16 vCPUs (AMD EPYC).", "HSE06 Fermi sheets at 295 K, with their orbits in a magnetic field, in our DFT code (14 atoms): 76 s on 16 vCPUs (AMD EPYC).", "HSE06 Fermi sheets at 0 K, with their orbits in a magnetic field, in our DFT code (14 atoms): 86 s on 16 vCPUs (Intel Xeon).", "r²SCAN Fermi sheets at 295 K, for the sum over their triangles, in our DFT code (14 atoms): 106 s on 16 vCPUs (Intel Xeon).", "PBEsol Fermi sheets at 295 K, for the sum over their triangles, in our DFT code (14 atoms): 172 s on 16 vCPUs (AMD EPYC).", "LAK Fermi sheets at 295 K, for the sum over their triangles, in our DFT code (14 atoms): 150 s on 16 vCPUs (Intel Xeon).", "HSE06 Fermi sheets at 295 K, for the sum over their triangles, in our DFT code (14 atoms): 469 s on 16 vCPUs (Intel Xeon).", "r²SCAN Fermi sheets at 0 K, for the sum over their triangles, in our DFT code (14 atoms): 48 s on 16 vCPUs (AMD EPYC)."]}